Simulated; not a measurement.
{"formula": "Rh5Ge2As", "space_group": "Pbam", "property": "orbital make-up of the electronic states", "method": {"name": "r²SCAN, with Löwdin's projections of the states", "program": "our DFT code", "known_error": "In our tests on 61 crystals, our DFT code and VASP agreed within 0.05 eV on a centre and 1 point on a share nine times in ten, but another choice of orbitals often changes a share by 10 to 60% of itself, and typically moves a centre by 0.1 eV, or by 0.3 for an early metal's d and 0.7 for a metal's p."}, "notes": ["Our DFT code projects the states on free atoms' orbitals, made orthogonal by Löwdin's method, and our own script averages over energy, so counts and shares are approximate.", "A shell's centre is the mean energy of the middle 80% of its filled states, over all its element's atoms, and its marks are the means around their 10% and 90% points. Its count includes its share of the bonds, so a formally empty shell has one too.", "Energies are from the Fermi level, and states are counted down to −12 eV, or −17 for Ge 4s, Ge 4p, As 4s and As 4p. A shell may have gaps between its marks, so its centre is a mean and needn't be a level. Weight in a distant band can pull a mark far out, and the centre too.", "Densities of states are of both spins, and are converged to about 5%, except beside narrow peaks and in dips. Those at the Fermi level are averaged over about 0.1 eV, so beside a steep edge they take in its tail.", "The rest of the states lies in shells that aren't named, such as most elements' outer s, or in no orbital, as between the atoms. Most metals' empty p shells aren't projected on, so their neighbours' counts and shares take in part of that weight."], "values": {"filled_shells": {"Rh 4d": {"electrons_per_atom": 8.4, "centre_eV": -2.83, "lower_mark_eV": -5.4, "upper_mark_eV": -0.9}, "Ge 4s": {"electrons_per_atom": 1.4, "centre_eV": -9.91, "lower_mark_eV": -10.9, "upper_mark_eV": -5.4}, "Ge 4p": {"electrons_per_atom": 2.6, "centre_eV": -4.6, "lower_mark_eV": -6.7, "upper_mark_eV": -1.9}, "As 4s": {"electrons_per_atom": 1.5, "centre_eV": -12.81, "lower_mark_eV": -13.3, "upper_mark_eV": -8.2}, "As 4p": {"electrons_per_atom": 3.3, "centre_eV": -5.39, "lower_mark_eV": -6.8, "upper_mark_eV": -2.1}}, "states_at_the_fermi_level_per_eV_per_atom": 0.4, "mean_states_per_eV_per_atom_in_ranges_from_the_fermi_level": {"−1.5 to 0 eV": 0.81, "−0.3 to 0 eV": 0.56, "0 to 0.3 eV": 0.28, "0 to 1.5 eV": 0.46}, "shares_at_the_fermi_level_percent": {"Rh 4d": 83, "Ge 4p": 8, "As 4p": 4, "Ge 4s": 1, "As 4s": 1, "the rest": 3}, "states_at_the_fermi_level_per_eV_per_atom_of_its_element": {"Rh 4d": 0.54, "Ge 4s": 0.02, "Ge 4p": 0.13, "As 4s": 0.025, "As 4p": 0.13}}, "structure": {"cell": {"a": 5.617, "b": 10.716, "c": 3.833}, "sites": [["Rh", "2a", 0, 0, 0], ["Rh", "4g", 0.1616, 0.2907, 0], ["Rh", "4h", 0.1592, 0.6086, 0.5], ["Ge", "4h", 0.0717, 0.8381, 0.5], ["As", "2c", 0, 0.5, 0]], "relaxed_in": "r²SCAN", "starting_structure": "a calculated one from the Alexandria database"}, "ground_state": {"method": "r²SCAN", "program": "our DFT code", "energy_above_hull_meV_per_atom": 57, "magnetic_order": "none"}, "notes_on_the_results": {"notes": ["Within 1.5 eV of the Fermi level the density of states, per eV and atom and averaged over about 0.1 eV, is highest (1.68) at the lower end of that range. Within 1.5 eV of the Fermi level it is lowest (0.24) at +0.15 eV."]}, "run_times": {"this_property": ["Our DFT code, r²SCAN single point with density of states (16 atoms, 252 k-points, 1,224-point k-mesh for the density of states): 35 s on 16 vCPUs (AMD EPYC)."]}}